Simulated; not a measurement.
{"material": "amorphous Al₆₇B₃₃ oxynitride with 24% N", "nominal_atomic_percent": {"Al": 28.64, "B": 14.11, "N": 13.74, "O": 43.51}, "how_its_cells_were_made": "The learned potential PET-MAD-S 1.6 cooled 6 melts of about 101 atoms (starting temperature 3200 to 4000 K) at 88 to 110 K/ps, with its pressure corrected to DFT's, to 45% of their starting temperature, and then to 300 K in a few ps. VASP, in r²SCAN+rVV10 without spin, then relaxed each glass's atoms and volume at 0 K. Springs kept the hot anions from pairing. So fast a quench leaves more disorder than a real glass has, and the composition may really crystallise or unmix.", "cell": "Number 1 of 6. One cell's values scatter about the glass's.", "atoms_in_the_cell": {"Al": 29, "B": 15, "N": 14, "O": 45}, "structure": {"method": "A learned potential's quench, last relaxed in r²SCAN+rVV10 by our DFT code.", "cubic_cell_side_angstrom": 10.454, "positions_angstrom": {"Al": [[7.21, 8.77, 0.0], [0.65, 1.16, 5.57], [2.53, 3.95, 1.08], [9.18, 6.59, 4.51], [0.49, 3.49, 9.5], [4.04, 4.59, 5.86], [7.05, 6.15, 2.29], [8.77, 2.49, 4.6], [5.9, 2.36, 5.73], [2.8, 8.09, 7.04], [5.83, 2.68, 0.63], [4.41, 7.49, 9.68], [4.66, 10.44, 10.11], [10.11, 5.37, 6.88], [5.74, 7.09, 7.01], [6.5, 0.85, 3.32], [2.59, 0.18, 7.51], [0.86, 9.78, 2.91], [10.13, 5.32, 1.51], [2.84, 7.87, 3.87], [7.13, 5.05, 5.42], [4.95, 9.68, 5.37], [0.45, 2.22, 1.77], [9.13, 9.96, 4.12], [1.57, 7.18, 1.02], [1.14, 4.09, 4.03], [8.38, 1.46, 9.94], [4.48, 3.42, 2.96], [9.3, 7.88, 1.62]], "B": [[1.62, 5.93, 5.62], [5.31, 8.78, 3.08], [9.85, 2.4, 7.73], [1.97, 9.0, 9.61], [7.59, 8.85, 5.76], [4.73, 6.33, 2.87], [2.33, 4.92, 7.97], [8.35, 4.06, 0.45], [4.97, 1.61, 8.48], [8.14, 6.41, 7.74], [8.98, 0.14, 1.43], [2.27, 0.27, 0.97], [4.83, 5.04, 0.98], [9.51, 7.34, 9.6], [8.45, 0.47, 7.22]], "N": [[9.58, 9.56, 2.23], [7.43, 3.28, 5.45], [5.48, 8.9, 9.98], [5.38, 5.12, 2.38], [1.85, 9.1, 8.24], [6.26, 8.55, 6.05], [4.17, 9.06, 3.85], [8.41, 5.98, 6.41], [0.27, 5.63, 5.07], [0.45, 10.14, 4.61], [7.53, 3.02, 0.06], [4.3, 3.73, 0.73], [8.27, 1.05, 3.68], [10.32, 7.09, 0.31]], "O": [[9.44, 1.47, 6.75], [9.57, 1.34, 1.06], [3.5, 4.51, 7.5], [1.71, 8.26, 2.51], [8.47, 8.33, 4.75], [4.17, 7.29, 7.88], [8.29, 10.0, 6.24], [9.38, 6.41, 8.49], [1.81, 4.57, 9.17], [7.86, 10.43, 0.58], [5.38, 2.24, 7.41], [8.17, 5.04, 1.41], [3.47, 6.38, 3.22], [9.7, 4.25, 0.03], [5.49, 5.64, 5.95], [1.41, 2.76, 0.41], [1.73, 1.48, 6.84], [3.87, 0.74, 8.6], [5.67, 2.13, 2.38], [3.54, 9.61, 6.41], [8.68, 8.41, 9.53], [1.48, 5.8, 7.19], [4.77, 6.11, 0.18], [2.63, 3.46, 2.87], [2.27, 7.29, 5.5], [2.67, 7.89, 10.24], [7.64, 5.83, 3.93], [5.59, 1.49, 9.76], [4.66, 3.33, 4.8], [1.54, 9.97, 0.07], [9.8, 6.66, 2.79], [2.46, 4.86, 5.13], [6.26, 9.67, 2.72], [10.21, 3.7, 7.58], [1.53, 0.76, 2.09], [1.61, 5.46, 1.35], [3.58, 0.43, 0.93], [9.96, 1.99, 9.03], [5.61, 7.4, 2.79], [7.9, 0.62, 8.4], [5.69, 0.8, 4.96], [6.93, 6.68, 8.26], [7.6, 7.58, 1.3], [0.01, 3.79, 2.56], [0.16, 2.68, 4.77]]}}, "density": {"method": "The volume that VASP's r²SCAN+rVV10 gave after the learned potential's quench.", "known_error": "It was 4% from the measured density (root mean square) in 45 oxide glasses and dense films.", "g_per_cm3": 2.7}, "thermal_conductivity": {"method": "Calculated by the harmonic theory of Allen and Feldman, in r²SCAN+rVV10 without spin, by our plane-wave PAW DFT code. That relaxed the cell's atoms again at its volume, to 0.003 eV/Å, and found its force constants by perturbation theory, at 500 eV and Γ. They were interpolated to 4×4×4 wavevectors, with the long-ranged forces of the Born charges. A mode's diffusivity sums its couplings to the others by the heat flux, and we gave that sum's delta function a Gaussian's standard deviation of 1.7 meV, which is four spacings of the lower half of the modes. The modes have Bose–Einstein statistics, and the structure is frozen at every temperature. Anharmonicity, the long free paths of sound waves, any electrons' heat and a film's interfaces are left out.", "known_error": "It usually reads low, and it failed its check on films. For about 55 bulk oxide glasses at room temperature, it gave a median 0.8 of the measured value, and 0.65 to 1.1 for eight in ten. About a quarter of those were measured as diffusivities, which we multiplied by our own heat capacities. For 19 oxide and nitride films the median was 0.8 too, but that range was 0.5 to 1.6, and it predicted the changes between one laboratory's films no better than assuming none. In–Zn and In–Ga–Zn oxides read 0.45 to 0.75, and no oxide of Hf or Zr could be checked. Other temperatures are nearly unchecked, and the cold values can be much lower still, as Si₃N₄'s was at 100 K.", "at_300_k_w_per_m_k": 1.15, "along_x_y_and_z_at_300_k_w_per_m_k": [1.11, 1.21, 1.14], "by_temperature_w_per_m_k": {"100 K": 0.47, "150 K": 0.726, "200 K": 0.915, "250 K": 1.05, "300 K": 1.15, "400 K": 1.28, "500 K": 1.36, "600 K": 1.41}}, "dielectric_response": {"method": "Perturbation theory in r²SCAN+rVV10 by our DFT code, on a shifted 2×2×2 mesh, with the ions' part from the harmonic modes at Γ. One soft mode can dominate that part in a cell.", "known_error": "These weren't themselves checked against measurements. In 356 oxide cells both constants were a median 2% above those of a method in VASP, whose static constant erred by about 25% against measured oxides. That one was 1.6 to 1.8 times too high for five of nine films with much La or Zr, and only 0.4 to 0.6 of the four highest measured constants, those of Nb₂O₅, SrTa₂O₆, LaLuO₃ and a bismuth borate.", "electronic_dielectric_constant": 2.9, "static_dielectric_constant": 6.78, "mean_born_charges_e": {"Al": 2.71, "B": 2.13, "N": -2.08, "O": -1.81}}, "run_times": ["r²SCAN+rVV10 relaxation, perturbation theory with a field and Allen–Feldman sums in our DFT code (103 atoms): 328 s on 16 vCPUs (AMD EPYC)."]}